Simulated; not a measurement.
{"formula": "GaCr4N3", "space_group": "Cmcm", "property": "altermagnetism and spin splitting", "method": {"name": "r²SCAN", "program": "dft", "known_error": "Its classing of a given order agreed with a second analysis for all 137 antiferromagnets in our tests, so it is as sure as the calculated order and structure."}, "notes": ["The remaining notes are on the crystal's structure and ground state.", "r²SCAN can give a metal moments that are too large, or that the real one lacks, and can choose the wrong order."], "structure": {"cell": {"a": 2.97, "b": 4.896, "c": 22.682}, "sites": [["Ga", "4c", 0, 0.3633, 0.25], ["Cr", "8f", 0, 0.0322, 0.158], ["Cr", "8f", 0, 0.3437, 0.0533], ["N", "4a", 0, 0, 0], ["N", "8f", 0, 0.3167, 0.6083]], "relaxed_in": "r²SCAN", "starting_structure": "a calculated one from the Open Quantum Materials Database"}, "values": {"is_altermagnet": false, "largest_spin_moment_within_a_sphere_μB": 2.31, "best_other_order_less_best_altermagnet_meV_per_magnetic_atom": -98}, "ground_state": {"method": "r²SCAN", "program": "dft", "energy_above_hull_meV_per_atom": 17, "magnetic_order": "antiferromagnetic"}, "notes_on_the_results": {"notes": ["In the calculated order, spins are opposed in all of the Cr1–Cr2 pairs at 2.82 Å and in all of the Cr1–Cr1 pairs at 2.86 Å. An element's sites are numbered as they come in the structure. The real crystal's pattern can be another.", "It isn't an altermagnet, since a translation takes one spin's atoms to the other's, which makes the two spins' bands the same at every k-point. Of the orders that were searched, the best altermagnet lies 98 meV per Cr higher. That compares the best order of each sort on the structure and k-points of the search's rougher runs, and so leaves out what each gains by relaxing.", "The remaining notes are on the crystal's structure and ground state.", "The crystal's relaxation began in space group P6_3/mmc with 16 atoms in the primitive cell, and didn't keep that symmetry."]}}